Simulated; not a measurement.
{"formula": "Sr2CaS3", "space_group": "P-3m1", "property": "refractive index and optical absorption", "method": {"name": "r²SCAN+rVV10 by independent particles, moved to HSE06's gap, without excitons, local fields, phonons or spin–orbit coupling", "program": "dft", "known_error": "In our tests on 54 crystals with direct gaps over 1.2 eV, it missed the refractive index measured below the gap by 3% on average, while Abbe numbers were about a quarter too high, and absorption near the edge was often only half the measured."}, "notes": ["The onsets share the error of HSE06's gap. In our tests on 150 semiconductors to which it gave 1 to 4 eV, HSE06 missed the measured gap by 0.3 eV on average, and was up to about 1 eV too narrow in ionic ones.", "The remaining notes are on the crystal's structure and ground state.", "The gap in r²SCAN+rVV10 is typically 20 to 30% too narrow, by our tests."], "values": {"refractive_index_at_long_wavelengths": 2.09, "electronic_permittivity": 4.38, "refractive_index_at_589_nm": 2.17, "birefringence_at_long_wavelengths": 0.001, "birefringence_at_589_nm": 0.002, "abbe_number": 19, "onset_of_direct_absorption_at_1_per_μm_eV": 4.04, "onset_above_band_gap_eV": 0.65, "onset_of_direct_absorption_at_10_per_μm_eV": 4.16, "direct_absorption_at_589_nm_per_μm": 0, "efficiency_of_an_ideal_solar_cell_0.5_μm_thick_by_direct_absorption_percent": 0.0}, "structure": {"cell": {"a": 4.173, "c": 10.232}, "sites": [["Sr", "2d", "1/3", "2/3", 0.3278], ["Ca", "1a", 0, 0, 0], ["S", "1b", 0, 0, 0.5], ["S", "2d", "1/3", "2/3", 0.845]], "relaxed_in": "r²SCAN+rVV10", "starting_structure": "a calculated one from the Open Quantum Materials Database"}, "ground_state": {"method": "r²SCAN+rVV10", "program": "dft", "energy_above_hull_meV_per_atom": 12, "magnetic_order": "none"}, "notes_on_the_results": {"notes": ["Every transition is moved up by 0.66 eV, which makes the least direct gap 4.04 eV, as in HSE06. The band gap in HSE06 is 3.39 eV, and without phonons nothing is absorbed between the two.", "The transition across r²SCAN+rVV10's least direct gap, at M, is allowed: its Kane energy 2|p|²/m is 4.11 eV, as a mean over polarisations (4.1 across c and 4.2 along c). That is summed over the 2 transitions within about 0.03 eV of the lowest.", "Up to 11 eV, the mean ε₂, smoothed, has a peak of 6.6 at 7.4 eV."]}, "run_times": {"this_property": ["HSE06 single point (6 atoms, 72 k-points): 12 s on 16 vCPUs (AMD EPYC).", "r²SCAN+rVV10 single point with independent-particle optics, 2 runs (6 atoms, 144 k-points): 12 s (1 k-point for the optics, 28 empty bands) and 85 s (44 empty bands) on 4 vCPUs (AMD EPYC).", "Together these used 9.7 vCPU-minutes."]}}